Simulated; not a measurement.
{"formula": "LiGdCl4", "space_group": "I4_1/a", "property": "lattice thermal conductivity", "of": {"temperature_K": 600}, "method": {"name": "the phonons' Boltzmann equation with three-phonon, four-phonon and isotope scattering but none by spins, and wave-like tunnelling between branches, on forces from r²SCAN", "program": "The DFT code, phono3py 4.13 and FourPhonon 1.3, with our own scripts for the force constants", "known_error": "In our tests near 300 K, some in PBEsol, crystals that were too anharmonic for this method or had imaginary modes came out at 0.3 to 4 times the measured value."}, "notes": ["The forces are those of the ferromagnetic state that was calculated, at 0 K. Heat that the spins carry is left out, and so is their scattering of phonons. That scattering would lower the lattice's part, above all where the spins are disordered. In our test at 300 K, MnF₂, MnO and MnTe, and NiO and Fe₂O₃ with a U, came out at 0.7 to 1.4 times their measured conductivities, but Cr₂O₃ at 3.4 times.", "Wavevectors q are in the reciprocal axes of the conventional cell.", "The remaining notes are on the crystal's structure and ground state.", "The gap of a halide in r²SCAN is typically 25 to 35% too narrow, by our tests.", "r²SCAN can choose the wrong magnetic order, or give one to a crystal that really has none."], "caution": "Some of these results are doubtful; see the notes after them.", "values": {"conductivity_W_per_m_K": null}, "structure": {"origin_choice": 2, "cell": {"a": 6.465, "c": 13.201}, "sites": [["Li", "4a", 0, 0.25, 0.125], ["Gd", "4b", 0, 0.25, 0.625], ["Cl", "16f", 0.1702, 0.0322, 0.7952]], "relaxed_in": "r²SCAN", "starting_structure": "a measured one from the Crystallography Open Database"}, "ground_state": {"method": "r²SCAN", "program": "dft", "energy_above_hull_meV_per_atom": 1, "magnetic_order": "ferromagnetic", "kind_of_order_is_decided_in_this_method": false}, "notes_on_the_results": {"notes": ["The conductivity isn't settled, since at 600 K the calculated widths of its phonons are on average 10.7% of their frequencies, and we trust this perturbation theory only up to 8%. The fitted force constants give no imaginary phonon.", "The solution itself came to 0.87 W/(m K), as a mean over directions. That and the figures below may be far off, and count as no values. In our tests, crystals that were too anharmonic mostly came out at 0.4 to 0.9 times their measured conductivities, but CuI at 4 times. The force constants were fitted to the forces in 118 randomly displaced supercells, with Born charges found by perturbation theory with PBEsol, on the crystal as relaxed in that.", "By direction, the solution came to 0.83 W/(m K) in the plane of a and b, and 0.95 along c.", "The heat capacity is 1.77 MJ/(m³ K). In displacements as large as classical thermal motion's, the cubic forces are 29% of the harmonic ones. The strongest bonds set that figure, which says little of a loosely held atom. Over all the modes, most of which carry little heat, the phonons' widths are on average 10.7% of their frequencies. Four-phonon collisions make 17% of the scattering of those that carry the heat.", "Half of the heat is carried by phonons below 31 cm⁻¹, and nine tenths below 125, in a spectrum that reaches 388 and whose widest gap runs from 304 to 332. Half is carried by free paths of over 10 nm, in modes that hold 0.64% of the heat capacity. Half is carried by phonons that are faster than 1.9 km/s, and half by those that live longer than 4.6 ps. These medians follow whichever modes still carry the heat, so more scattering can raise them.", "By frequency, in steps of 20 cm⁻¹ from zero, the shares of the heat are 23, 41, 13, 6, 4, 2, 1, 1, 2 and 2%, with 5% above 200. By branch, counted from the lowest at each wavevector, the first 6 carry 28, 24, 24, 3, 3 and 2%, and the other 30 together 15%.", "These are the 8 modes with the largest shares of the heat on this mesh of 810 wavevectors, each with its number of equivalent wavevectors, its frequency, speed and lifetime, and their joint share: branch 3 at q = (1/9, 0, 0), ×4, 24 cm⁻¹, 4.0 km/s, 16 ps, 6.4%; branch 1 at q = (1/9, 0, 0), ×4, 7 cm⁻¹, 2.0 km/s, 46 ps, 4.6%; branch 3 at q = (1/9, 0, 1/5), ×8, 31 cm⁻¹, 3.9 km/s, 6.3 ps, 3.9%; branch 2 at q = (1/9, 0, 1/5), ×8, 18 cm⁻¹, 2.3 km/s, 14 ps, 3.2%; branch 2 at q = (1/9, 1/9, 0), ×4, 18 cm⁻¹, 2.7 km/s, 16 ps, 2.4%; branch 3 at q = (0, 0, 1/5), ×2, 24 cm⁻¹, 4.6 km/s, 11 ps, 2.4%; branch 1 at q = (1/9, 0, 1/5), ×8, 12 cm⁻¹, 1.8 km/s, 18 ps, 2.4%; branch 2 at q = (1/9, 0, 0), ×4, 11 cm⁻¹, 1.9 km/s, 24 ps, 2.2%. The modes nearest Γ also stand for the longer waves that the mesh misses, so their shares, and those of the lowest frequencies, depend on the mesh. The four-phonon rates are sampled at random, so the lifetime and share of a mode that is scattered mostly that way can be far off.", "It would be 14% higher without four-phonon scattering, the same with one isotope of each element, and the same by relaxation times. Tunnelling between modes gives 34% of it, or 0.30 W/(m K), which is left out of the shares of the heat above. Our own correction for the longest sound waves, which phono3py's mesh samples poorly, gives 10% of the conductivity. In grains of 100 nm, whose walls scatter every phonon, it is 0.77 W/(m K), or 89% as much. That includes 0.30 W/(m K) of tunnelling, which was calculated again with the walls' scattering added to the modes' widths. Of the heat in those grains, tunnelling aside, half is carried below 35 cm⁻¹ and nine tenths below 161, and the lowest three branches carry 73%. With tunnelling, the conductivity within such a grain is 0.72 W/(m K) along a, 0.72 along b and 0.87 along c. Tunnelling isn't calculated again for the mean values without four-phonon scattering and with one isotope of each element, but is held at 0.30 W/(m K).", "By the fitted force constants, the lowest optical mode at Γ is 80 cm⁻¹, moving the atoms mostly perpendicular to c, with 87% of its kinetic energy on Cl and 12% on Gd; and the lowest mode of the waves that double the cell, at q = (1/2, 0, 1/2), is 32 cm⁻¹, moving the atoms mostly perpendicular to c, with 53% of its kinetic energy on Gd and 45% on Cl. Under 40 cm⁻¹ the fit can be off by tens of cm⁻¹, and can hide a weak instability. A mode can be low because its atoms are heavy, so these shares needn't show which atom is held most loosely.", "At 600 K its phonons are strongly damped. Heat then also shifts their frequencies, which is left out, and can change the value by a third or more.", "A separate calculation of its harmonic spectrum, by frozen waves, found no imaginary mode at its own wavevectors.", "The remaining notes are on the crystal's structure and ground state.", "Learned potentials relaxed some other structures of this formula and put them higher, and DFT didn't calculate them, so one may still be lower.", "The magnetic order is undecided, since the lowest states are too close to rank with confidence."]}, "run_times": {"this_property": ["Drawing of randomly displaced supercells: 2 s on 4 vCPUs (AMD EPYC).", "r²SCAN single point, 76 runs (spin-polarised): from 9 s (60 atoms, 2 k-points) to 37 s (60 atoms, 9 k-points) on 16 vCPUs (AMD EPYC), summing to 21 min.", "r²SCAN single point, 46 runs (spin-polarised): from 21 s (36 atoms, 2 k-points) to 40 s (48 atoms, 2 k-points) on 4 vCPUs (AMD EPYC), summing to 23 min.", "PBEsol single point, 2 runs (12 atoms, spin-polarised): 9 s (32 k-points) and 15 s (128 k-points) on 4 vCPUs (Intel Xeon).", "PBEsol relaxation (12 atoms, 32 k-points, spin-polarised, 6 steps): 14 s on 4 vCPUs (Intel Xeon).", "PBEsol single point with band energies (12 atoms, 128 k-points, bands at 51 k-points, spin-polarised): 9 s on 16 vCPUs (AMD EPYC).", "PBEsol single point with band energies (12 atoms, 128 k-points, bands at 23 k-points, spin-polarised): 23 s on 4 vCPUs (AMD EPYC).", "PBEsol DFPT permittivity and Born charges with their ground state (12 atoms, 75 k-points, further k-points of its own for the field's response, spin-polarised): 23 s on 16 vCPUs (AMD EPYC).", "phono3py and FourPhonon, phonon Boltzmann transport with three-phonon scattering and randomly sampled four-phonon processes, after a fit of force constants to given forces (12 atoms, 810 three-phonon q-points): 3.3 min on 16 vCPUs (AMD EPYC).", "Together these used 8.3 vCPU-hours."]}}